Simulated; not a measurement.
{"formula": "La2IrAuGa", "space_group": "P2_1/m", "property": "electric field gradients and quadrupole couplings", "method": {"name": "r²SCAN", "program": "dft", "known_error": "These runs use's own PAW data, which differ from the ground state's."}, "notes": ["The gradients are for atoms at rest. Vzz is the tensor's principal value of largest size. A coupling is the size of eQVzz/h, for the isotope's tabulated quadrupole moment Q (Stone, IAEA, INDC(NDS)-0833, 2021). A site's number counts its element's sites in the structure's order.", "Spin–orbit coupling is left out, which can move the gradients at and beside Ir and Au. In our tests it moved some heavy elements' by next to nothing, and Bi's in Bi₂Se₃ by over half."], "caution": "Some of these results are doubtful; see the notes after them.", "structure": {"cell": {"a": 7.552, "b": 4.412, "c": 7.743, "beta": 109.91}, "sites": [["La", "2e", 0.1284, 0.25, 0.3551], ["La", "2e", 0.2818, 0.25, 0.953], ["Ir", "2e", 0.8718, 0.25, 0.8944], ["Au", "2e", 0.6677, 0.25, 0.3393], ["Ga", "2e", 0.5468, 0.25, 0.6661]], "relaxed_in": "r²SCAN", "starting_structure": "a calculated one from the Alexandria database"}, "values": {"sites": {"La1": {"Vzz_1e21_V_per_m2": 6.52, "asymmetry": 0.4, "isotope": "139La", "quadrupole_coupling_size_MHz": 32.5, "highest_NQR_line_MHz": 6.84}, "La2": {"Vzz_1e21_V_per_m2": 10.6, "asymmetry": 0.71, "isotope": "139La", "quadrupole_coupling_size_MHz": 53.0, "highest_NQR_line_MHz": 10.8}, "Ir": {"Vzz_1e21_V_per_m2": -30.7, "asymmetry": 0.95, "isotope": "191Ir", "quadrupole_coupling_size_MHz": 605, "highest_NQR_line_MHz": 345}, "Au": {"Vzz_1e21_V_per_m2": 21.5, "asymmetry": 0.1, "Vzz_axis": "at 83° to its shortest bond (to Ga)", "isotope": "197Au", "quadrupole_coupling_size_MHz": 284, "highest_NQR_line_MHz": 142}, "Ga": {"Vzz_1e21_V_per_m2": -9.14, "asymmetry": 0.34, "isotope": "69Ga", "quadrupole_coupling_size_MHz": 37.8, "highest_NQR_line_MHz": 19.3}}}, "ground_state": {"method": "r²SCAN", "program": "dft", "energy_above_hull_meV_per_atom": 73, "magnetic_order": "none"}, "notes_on_the_results": {"notes": ["By Löwdin's projections in the DFT code, Au's d orbitals hold 9.58 electrons, and dxy + dx²−y² − (dxz + dyz)/2 − dz² is −0.02, with z along the axis of Vzz. These counts move charge from anions to cations, so they compare only between sites with like neighbours, and to about 0.03 electron. A positive imbalance makes Vzz more positive, but uneven p orbitals, which aren't counted, often outweigh it.", "The gradient at Au is less sure than the known error says. Those of linear gold(I) were 11 to 38% too small, and those of square-planar gold(III) up to 1.9 mm/s off, most of all where the measured one is near zero.", "The gradient at Ir is less sure than the known error says.", "At La1, La2, Ir and Ga, a coarser mesh of k-points may change the gradient by up to a quarter, or by 0.04 × 10²¹ V/m² where it is small.", "Where the asymmetry is near 1, Vzz's sign and axis say little."]}, "run_times": {"this_property": ["r²SCAN single point with electric field gradients (10 atoms, 1,760 k-points): 67 s on 16 vCPUs (Intel Xeon).", "r²SCAN single point with electric field gradients on a coarser k-mesh as a check (10 atoms, 840 k-points): 3.8 min on 4 vCPUs (Intel Xeon).", "r²SCAN single point (10 atoms, 384 k-points): 22 s on 16 vCPUs (AMD EPYC).", "Together these used 39 vCPU-minutes."]}}